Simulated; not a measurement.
{"formula": "SiP", "space_group": "P-3m1", "property": "effective masses", "method": {"name": "r²SCAN+rVV10 without spin–orbit coupling or phonons, as the bare bands' conductivity masses, averaged over each edge's carriers at 300 K", "program": "The DFT code and BoltzTraP2 26.3.1", "known_error": "In our tests against HSE06 with spin–orbit coupling, r²SCAN's mean masses were 8% off for the electrons of 12 semiconductors and 13% off for the holes of nine, which were mostly too light."}, "notes": ["A carrier's mass is the harmonic mean over directions.", "The distance to the next band is the least at one k-point, among the states within 0.1 eV of the edge."], "caution": "The crystal's structure or ground state is in some doubt; see the notes after the results.", "values": {"electron_mass_mₑ": 0.39, "electron_masses_by_direction_mₑ": {"in the ab plane": 0.43, "along c": 0.32}, "electron_density_of_states_mass_mₑ": 1.1, "effective_density_of_conduction_states_at_300_K_per_cm3": 2.8e+19, "conduction_bottom_at": "L", "distance_to_the_next_conduction_band_eV": 0.2, "hole_mass_mₑ": 0.44, "hole_masses_by_direction_mₑ": {"in the ab plane": 1.8, "along c": 0.18}, "hole_density_of_states_mass_mₑ": 0.98, "effective_density_of_valence_states_at_300_K_per_cm3": 2.4e+19, "valence_top_at": "A", "distance_to_the_next_valence_band_eV": 1.55}, "structure": {"cell": {"a": 3.53, "c": 7.687}, "sites": [["Si", "2c", 0, 0, 0.1518], ["P", "2d", "1/3", "2/3", 0.2801]], "relaxed_in": "r²SCAN+rVV10", "starting_structure": "a calculated one from the Alexandria database"}, "ground_state": {"method": "r²SCAN+rVV10", "program": "dft", "energy_above_hull_meV_per_atom": 8, "magnetic_order": "none"}, "notes_on_the_results": {"notes": ["The remaining notes are on the crystal's structure and ground state.", "The crystal lies 8 meV per atom above another structure of this formula, a measured one (COD 7229436) in space group Cmc2_1.", "At its size, the gap in r²SCAN+rVV10 is typically 20 to 40% too narrow, by our tests, and can be under half the real one."]}, "run_times": {"this_property": ["r²SCAN+rVV10 single point with band energies, 5 runs (4 atoms, 300 k-points): from 8 s (bands at 100 k-points) to 19 s (bands at 320 k-points) on 4 vCPUs, summing to 64 s.", "BoltzTraP2, band interpolation and Boltzmann transport (4 atoms, 3 bands, 609 irreducible k-points): 13 s on 4 vCPUs (AMD EPYC).", "Together these used 5.1 vCPU-minutes."]}}